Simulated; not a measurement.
{"material": "amorphous C₅₈Si₄₂ at 2.315 g/cm³", "family": "covalent amorphous films", "design": {"base": "Si", "second": "C", "second_percent": 58, "third": null, "third_percent": 0, "fourth": null, "fourth_percent": 0, "packing": 87}, "nominal_atomic_percent": {"C": 58.0, "Si": 42.0}, "method": "One cell of this glass, which learned potentials quenched from the melt and DFT then relaxed. One cell's values scatter about the glass's. Springs hindered gas molecules from forming while it was hot, and where there is Si they also hinder any O from bonding to C or H. The density is an input. So fast a quench leaves far more dangling bonds than a real film has, and the composition may really crystallise or unmix. VASP then calculated the cells in r²SCAN+rVV10 at one k-point, without spin. A cell counts as relaxed if no force is over 0.15 eV/Å. A learned potential proposes how the ions follow a strain or a field, and directions in which it slides are pinned. That can leave one cell's modulus a fifth too high. The moduli are Voigt's averages, an upper bound. Neighbours are counted within 0.4 Å of the sum of their covalent radii but not across four-membered rings, and their means are over the atoms other than hydrogen. The mean bond length averages each kind of bond's median, and leaves out bonds to hydrogen. The formation energy is from the elements' crystals and molecules, whose runs had their own cutoff and k-meshes, with no correction. The electrons' responses are plain r²SCAN's. The spectrum is of independent electrons on a finer mesh, with the empty bands raised by HSE06's shift. The index is at 633 nm, from ε∞ in a finite field, with that spectrum's dispersion. A defect's absorption can pull a cell's index below √ε∞.", "check_against_measurements": {"summary": "Against measurements on deposited films, at their measured densities, this method's mean error, and its root-mean-square error in a change, were: Young's modulus 15% high and 31% (9 cases, and 4 with no value); index 31% high and 76% (10 cases, and 7 with no value); dielectric constant κ 4% low and 23% (13 cases, and 1 with no value). Over amorphous materials of all sorts, they were 1% high and 2% for 50 bond lengths, and 1% high and 13% for 53 coordination numbers. The index did no better than predicting no change. No formation energy or thermal conductivity was compared.", "properties": {"Young's modulus": {"bar": "missed, with an error in a change of 31%, against a bar of 22% and 143% for predicting no change", "least_change_taken_as_resolved": "37%"}, "dielectric constant κ": {"bar": "missed, with an error in a change of 23%, against a bar of 15% and 40% for predicting no change", "least_change_taken_as_resolved": "27%"}, "mean bond length": {"bar": "missed, with an error in a change of 2.7% among films, against a bar of 2% and 22% for predicting no change", "least_change_taken_as_resolved": "4%"}, "mean coordination number": {"bar": "missed, with an error in a change of 13% (15% among films), against a bar of 10% and 69% for predicting no change", "least_change_taken_as_resolved": "17%"}}, "failed": {"refractive index": "an error in a change of 76%, against a bar of 3.5% and 18% for predicting no change"}}, "atoms_in_the_cell": {"C": 58, "Si": 42}, "density_g_per_cm3": 2.315, "youngs_modulus_gpa": 181.619, "mean_coordination": 3.6, "mean_bond_length_angstrom": 1.854, "formation_energy_ev_per_atom": 0.444, "pressure_gpa": -4.533, "static_dielectric_constant": 15.003, "refractive_index": 2.756, "bulk_modulus_gpa": 100.89, "shear_modulus_gpa": 75.676, "electronic_dielectric_constant": 9.372, "hse06_gap_between_levels_at_gamma_ev": 1.133, "failures": [], "structure_from_the_learned_potential": {"cubic_cell_side_angstrom": 11.041, "positions_angstrom": {"C": [[4.503, 10.29, 8.722], [4.674, 6.011, 2.767], [3.357, 10.014, 9.097], [0.167, 8.95, 9.501], [1.556, 10.562, 0.495], [2.762, 7.898, 11.033], [10.887, 7.454, 1.23], [7.237, 5.982, 1.342], [2.174, 8.675, 3.059], [7.618, 0.515, 8.317], [4.72, 7.454, 2.347], [2.578, 4.844, 4.817], [6.261, 5.49, 9.616], [10.04, 9.897, 10.142], [10.172, 1.932, 3.974], [9.509, 1.739, 10.229], [7.213, 9.7, 2.114], [2.407, 0.818, 3.141], [5.985, 1.363, 0.221], [6.651, 9.611, 10.484], [3.893, 6.877, 8.097], [10.305, 9.168, 4.057], [4.858, 10.135, 3.449], [4.973, 6.676, 5.854], [5.858, 8.345, 10.824], [4.441, 10.172, 1.803], [10.633, 4.978, 5.798], [10.433, 10.866, 7.478], [1.735, 5.363, 1.981], [6.559, 3.253, 7.602], [10.477, 2.848, 1.128], [8.868, 7.177, 9.936], [4.364, 2.137, 4.769], [6.662, 2.556, 6.456], [0.52, 4.915, 2.888], [4.1, 7.775, 5.415], [7.286, 1.547, 3.968], [8.881, 4.08, 10.73], [9.865, 4.095, 0.721], [9.552, 8.306, 6.986], [8.076, 4.461, 3.993], [7.091, 7.19, 3.745], [6.666, 8.341, 8.023], [7.313, 8.304, 4.772], [5.882, 2.399, 10.539], [10.24, 0.443, 6.299], [10.269, 1.65, 0.374], [10.665, 3.784, 6.262], [1.036, 5.973, 9.981], [3.48, 4.835, 10.516], [1.414, 8.682, 6.403], [8.701, 2.886, 9.986], [6.524, 4.313, 3.894], [1.871, 2.058, 3.309], [4.782, 6.112, 7.19], [7.69, 6.06, 6.907], [8.338, 8.974, 1.561], [7.756, 0.303, 4.664]], "Si": [[6.769, 9.911, 3.893], [4.005, 0.623, 3.999], [4.346, 8.409, 0.831], [8.862, 5.661, 5.499], [8.293, 5.992, 2.89], [8.416, 7.438, 8.094], [8.458, 8.912, 10.737], [3.019, 8.053, 6.798], [10.268, 5.71, 1.851], [1.926, 9.412, 10.213], [2.906, 3.121, 4.469], [7.185, 2.269, 9.046], [7.742, 1.041, 6.474], [1.696, 7.439, 1.571], [7.845, 5.702, 10.631], [6.075, 10.666, 0.91], [10.072, 8.947, 2.145], [5.749, 5.94, 4.278], [2.844, 6.38, 9.674], [0.31, 2.923, 2.817], [6.059, 2.691, 4.703], [10.841, 10.826, 0.608], [0.999, 8.361, 4.578], [1.837, 4.894, 0.146], [10.8, 7.252, 10.307], [5.637, 7.306, 9.287], [8.564, 2.708, 3.676], [0.945, 5.686, 4.611], [6.624, 7.705, 1.896], [6.614, 7.586, 6.348], [3.137, 5.133, 3.112], [5.894, 4.812, 1.942], [5.15, 4.307, 10.704], [6.386, 10.081, 8.72], [0.037, 9.081, 7.583], [9.429, 0.241, 9.037], [6.309, 5.077, 7.796], [9.981, 2.206, 5.854], [9.17, 8.138, 5.213], [9.779, 11.031, 4.508], [3.952, 8.482, 3.71], [2.511, 10.429, 1.976]]}}, "structure_relaxed_by_dft": {"cubic_cell_side_angstrom": 11.041, "positions_angstrom": {"C": [[4.459, 10.296, 8.747], [4.68, 5.958, 2.776], [3.315, 10.006, 9.129], [0.177, 8.958, 9.476], [1.52, 10.553, 0.509], [2.738, 7.878, 11.016], [10.882, 7.445, 1.232], [7.266, 5.988, 1.349], [2.155, 8.679, 3.049], [7.528, 0.479, 8.355], [4.68, 7.417, 2.333], [2.548, 4.83, 4.825], [6.272, 5.493, 9.618], [10.034, 9.881, 10.14], [10.27, 1.903, 3.94], [9.481, 1.721, 10.191], [7.228, 9.684, 2.103], [2.448, 0.821, 3.107], [5.974, 1.345, 0.222], [6.638, 9.597, 10.494], [3.908, 6.881, 8.107], [10.301, 9.202, 4.102], [4.855, 10.112, 3.435], [4.956, 6.642, 5.849], [5.87, 8.287, 10.882], [4.423, 10.153, 1.792], [10.622, 4.989, 5.78], [10.247, 10.829, 7.455], [1.742, 5.32, 1.972], [6.627, 3.252, 7.584], [10.479, 2.855, 1.063], [8.871, 7.194, 9.941], [4.349, 2.168, 4.8], [6.801, 2.533, 6.443], [0.497, 4.877, 2.867], [4.075, 7.725, 5.401], [7.335, 1.586, 3.998], [8.876, 4.083, 10.691], [9.878, 4.104, 0.66], [9.502, 8.511, 7.022], [8.121, 4.49, 4.044], [7.095, 7.186, 3.734], [6.626, 8.354, 8.045], [7.293, 8.306, 4.782], [5.883, 2.388, 10.535], [9.887, 0.627, 6.335], [10.252, 1.647, 0.332], [10.617, 3.781, 6.198], [1.029, 5.95, 9.983], [3.49, 4.829, 10.503], [1.434, 8.73, 6.394], [8.682, 2.873, 9.965], [6.555, 4.301, 3.892], [1.91, 2.066, 3.245], [4.795, 6.095, 7.188], [7.723, 6.113, 6.941], [8.421, 9.134, 1.56], [7.716, 0.26, 4.61]], "Si": [[6.749, 9.874, 3.891], [4.049, 0.649, 3.98], [4.302, 8.384, 0.819], [8.843, 5.687, 5.511], [8.316, 6.005, 2.91], [8.388, 7.529, 8.115], [8.471, 8.936, 10.722], [3.017, 8.047, 6.805], [10.266, 5.704, 1.835], [1.896, 9.392, 10.231], [2.748, 3.045, 4.672], [7.158, 2.25, 9.046], [7.85, 0.929, 6.49], [1.693, 7.415, 1.563], [7.852, 5.71, 10.621], [6.034, 10.633, 0.902], [10.091, 8.912, 2.21], [5.779, 5.934, 4.275], [2.85, 6.378, 9.686], [0.318, 2.896, 2.727], [6.073, 2.701, 4.745], [10.815, 10.839, 0.564], [0.987, 8.359, 4.581], [1.836, 4.854, 0.132], [10.793, 7.267, 10.298], [5.625, 7.294, 9.302], [8.649, 2.731, 3.821], [0.909, 5.689, 4.569], [6.525, 7.65, 1.857], [6.571, 7.588, 6.365], [3.107, 5.204, 3.17], [5.94, 4.784, 1.95], [5.177, 4.346, 10.726], [6.329, 10.081, 8.747], [0.078, 9.157, 7.561], [9.312, 0.175, 9.046], [6.34, 5.078, 7.797], [10.956, 2.085, 5.702], [9.138, 8.183, 5.24], [9.69, 0.033, 4.515], [3.934, 8.466, 3.712], [2.48, 10.404, 1.993]]}}, "run_times": ["melt and quenches on learned NEPs in LAMMPS, and an anneal on PET-MAD-S 1.6, 6 runs (100 atoms): 2,524 to 6,556 s each on 4 vCPUs (AMD EPYC, Intel Xeon).", "r²SCAN+rVV10 relaxation in VASP, 6 runs (100 atoms): 642 to 1,335 s each on 16 vCPUs (AMD EPYC).", "r²SCAN response to a field in VASP, 4 runs (100 atoms): 822 to 2,438 s each on 16 vCPUs (AMD EPYC, Intel Xeon).", "r²SCAN response to a field in VASP (again, by damped steps, as the Born charges had missed their sum rule), 3 runs (100 atoms): 4,367 to 6,163 s each on 16 vCPUs (AMD EPYC).", "r²SCAN+rVV10 force constants in VASP, 4 runs (100 atoms): 587 to 755 s each on 16 vCPUs (AMD EPYC).", "r²SCAN+rVV10 elastic constants in VASP, 6 runs (100 atoms): 860 to 1,352 s each on 16 vCPUs (AMD EPYC).", "HSE06 levels in VASP, 4 runs (100 atoms): 78 to 129 s each on 16 vCPUs (AMD EPYC).", "r²SCAN optical spectrum in VASP, 4 runs (100 atoms): 385 to 578 s each on 16 vCPUs (AMD EPYC)."]}